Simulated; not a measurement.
{"formula": "ZrTi3Ni2", "space_group": "C2/m", "property": "Bader charges", "method": {"name": "r²SCAN, with Bader's analysis of the density", "program": "our DFT code", "known_error": "In our tests on over 100 crystals, our DFT code's and VASP's mean charges of an element differed by 0.01 e in the median, and by about 0.3 e at most, in perchlorates, where our DFT code's match a calculation with all the electrons."}, "notes": ["Sites are numbered by element in the order of the structure's list, and are given only where an element's atoms differ by 0.05 e or more.", "A Bader charge is not an oxidation state: in a salt it's usually smaller, and in an alloy it also counts how the atoms share the space.", "Our own script averages the atoms' charges, and gives any maximum of the density on a bond between two like atoms of a non-metal or metalloid to those atoms.", "Electrons between the atoms, as in an electride, count as an atom's unless the density has a maximum there."], "caution": "The crystal's structure or ground state is in some doubt; see the notes after the results.", "structure": {"cell": {"a": 13.594, "b": 4.261, "c": 7.53, "beta": 120.7}, "sites": [["Zr", "4i", 0.1263, 0, 0.1885], ["Ti", "4i", 0.0575, 0, 0.7154], ["Ti", "4i", 0.3004, 0, 0.9823], ["Ti", "4i", 0.3834, 0, 0.4599], ["Ni", "4i", 0.236, 0, 0.5941], ["Ni", "4i", 0.5008, 0, 0.1648]], "relaxed_in": "r²SCAN", "starting_structure": "a calculated one from the Alexandria database"}, "values": {"mean_charges_e": {"Zr": 1.21, "Ti": 0.64, "Ni": -1.57}, "charges_of_unlike_sites_e": {"Ti1": 0.63, "Ti2": 0.3, "Ti3": 1.0, "Ni1": -1.49, "Ni2": -1.65}, "mean_basin_volumes_Å3": {"Zr": 15.2, "Ti": 13.8, "Ni": 18.5}}, "ground_state": {"method": "r²SCAN", "program": "our DFT code", "energy_above_hull_meV_per_atom": 83, "magnetic_order": "ferromagnetic", "kind_of_order_is_decided_in_this_method": false}, "notes_on_the_results": {"notes": ["The remaining notes are on the crystal's structure and ground state.", "The magnetic order is undecided, since the lowest states are too close to rank with confidence. DFT often gives a metal weak moments that the real one lacks, so this one's may not be real."]}, "run_times": {"this_property": ["Our DFT code, r²SCAN single point with Bader charges (12 atoms, 576 k-points, spin-polarised): 3.2 min on 16 vCPUs (Intel Xeon)."]}}